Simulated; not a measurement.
{"what": "Modifying a surface, as before an etch: O replaced by 2 Br, on bare α-Al₂O₃(1-102)", "coverage": "1 exchange in the cell, which is 0.8 per nm², or 1/5 for each (1×1) cell of the unreconstructed face", "series": "The coverage changes, through 1, 2, 5 and 8 in the cell.", "method": "Plane-wave PAW DFT in our DFT code, with a smooth cutoff centred on 570 eV, a Γ-centred 2×2 mesh, a dipole correction, and Gaussian smearing of 0.02 eV, extrapolated to zero. Slabs and gases were relaxed in r²SCAN+rVV10. RPBE, rev-vdW-DF2 and HSE06 are single points on the r²SCAN+rVV10 structures and lattice, and of those only rev-vdW-DF2 has dispersion. The cell keeps the untreated lattice, so a modified layer can be strained. Energies have no zero-point, thermal or spin–orbit terms, and none is a barrier. Each slab's energy had a search for lower electronic states, spin-polarised ones included (a lighter one in HSE06). Each gas is the lowest of a few shapes, in each functional's own lowest spin, which needn't be the measured ground state.", "starting_surface": "Al₆₀O₉₀, over 121.7 Å². The slab was cut from the bulk crystal, with 3 layers of five planes, of which the lowest is held. Its back is bare and relaxed.", "search": "Basin hopping with short anneals, on the learned potentials PET-MAD-XS and PET-MAD-S (1.6), which have no spin, tried 5,115 structures, with the added atoms on the surface, in its bonds and beneath it. The lowest structures with other added elements were also tried here, first on a learned potential. The surface's own atoms could move, but none was added or lost beyond the exchange, which fixes only the net composition. A structure didn't count if a molecule had come off, if two like added atoms had bonded, if one lay among the held atoms, or if it stood over 6 Å above the starting top. DFT calculated 15 of them and relaxed 9, with PET-MAD-S choosing the optimiser's steps. The lowest in this cell needn't be the real surface's form, nor one that it can reach.", "known_errors": "This surface's values haven't been checked against measurements. On elemental metals, r²SCAN+rVV10 overbound 14 measured adatoms by a mean 12% of their bonds (0.41 eV), and RPBE erred by 5%. Against nine measured enthalpies of reactions among main-group gases, the bare electronic energies were off by a mean 2% (0.16 eV) in r²SCAN+rVV10, 8% in RPBE, 5% in rev-vdW-DF2 and 2% in HSE06. Against four of tungsten's fluorides, which also lack spin–orbit coupling, r²SCAN+rVV10 overbound by a mean 7% (0.9 eV). Removal energies haven't been checked against measurements, and aren't etch rates. They can jump by several eV between coverages, with how well the hole heals. Of about 1,600 whose remaining atoms another calculation also reached, a fifth were over 10% lower with the rest in its lowest known form. RPBE's removal energies can be far below the others'. In one test each on Si, TiN and HfO₂, relaxing the slabs in RPBE at its own volume raised them by 1, 5 and 19% (up to 0.65 eV), which closed under a fifth of that difference. A second search, twice as hard and from another seed, ended over 0.05 eV a cell above or below the first in 3 of 78 plain overlayers, and in 33 of 76 rebuilt layers. Those 33 differed by a median 3% of the mean reaction energy (0.04 eV), and four by over 10%. On the same structures and one k-point, VASP differed from our DFT code by a mean 0.7% in both 173 reaction energies (0.01 eV) and 100 removal energies (0.03 eV).", "lowest_structure_in_r²SCAN+rVV10": "The added atoms lie on the surface, and break none of its back bonds.", "reaction_energies_eV (negative is downhill)": [{"reaction": "O(surface) + 2 HBr(g) → 2 Br(surface) + H₂O(g)", "mean_from_the_starting_surface": {"r²SCAN+rVV10": -1.14, "RPBE": -0.65, "rev-vdW-DF2": -1.0, "HSE06": -0.87}, "methods_on_its_sign": "they agree"}, {"reaction": "O(surface) + Br₂(g) → 2 Br(surface) + 1/2 O₂(g)", "mean_from_the_starting_surface": {"r²SCAN+rVV10": 0.3, "RPBE": 0.76, "rev-vdW-DF2": 0.54, "HSE06": 0.66}, "methods_on_its_sign": "they agree"}], "the_modified_layer": {"about": "All in r²SCAN+rVV10, as means over each group. For the surface's own atoms, two numbers are the values before and after the modification. Bonds are judged by distance. A back bond joins two of the starting surface's atoms, other than H and terminal groups, and counts as broken once it's 25% longer or another atom has gone into it. ICOHP (more negative for a stronger covalent bond, and not a bond energy) and the bond order ICOBI come from our DFT code's own, still provisional projection, and compare only between bonds of the same elements. Bader's charges are left out where their basins are in doubt. Löwdin's depend on the projection, and show only trends.", "added_atoms": [{"atoms": "1 Br, bonded to 1 Al", "height_over_those_Å": 2.11, "Bader_charge_e": -0.82, "Löwdin_charge_e": -0.31, "Br–Al": {"length_Å": 2.329, "ICOHP_eV": -6.38, "ICOBI": 0.8}}, {"atoms": "1 Br, bonded to 2 Al", "height_over_those_Å": 1.61, "Bader_charge_e": -0.8, "Löwdin_charge_e": -0.09, "Br–Al": {"length_Å": 2.53, "range_Å": [2.5, 2.56], "ICOHP_eV": -4.09, "ICOBI": 0.52}}], "lowest_and_highest_added_atom_over_the_starting_top_Å": [1.23, 2.14], "mean_distance_to_the_nearest_like_added_atom_Å": {"Br": 4.49}, "the_surface's_atoms": [{"atoms": "3 Al, bonded to 1 Br of the added atoms", "rise_Å": 0.16, "Bader_charge_e": [2.58, 2.56], "change_of_Löwdin_charge_e": -0.15, "back_bonds_an_atom": {"before": 5.0, "kept": 4.3, "lost_in_the_exchange": 0.7}, "kept_back_bonds": {"to": "O", "length_Å": [1.88, 1.911], "ICOHP_eV": [-4.84, -4.59], "ICOBI": [0.443, 0.424]}}], "broken_back_bonds_in_the_cell": 0}, "levels_eV": {"about": "The edges are the highest filled and lowest empty levels on the mesh, from the vacuum over the top face. The whole slab's are often states of its untreated back, so the upper half's take only levels with a third or more of their weight above about the starting slab's middle, and can jump by 1 eV or more as a level crosses that share. They are a thin slab's, which may be surface states, and aren't the bulk's ionisation energy or electron affinity.", "edges": {"r²SCAN+rVV10": {"before": {"whole_slab": [-6.56, -1.76], "upper_half": [-6.56, -1.76]}, "after": {"whole_slab": [-6.58, -2.62], "upper_half": [-6.58, -2.39]}}, "HSE06": {"before": {"whole_slab": [-7.35, -1.57], "upper_half": [-7.35, -1.57]}, "after": {"whole_slab": [-7.11, -2.45], "upper_half": [-7.11, -2.19]}}}, "rise_of_the_vacuum_level_over_the_held_atoms'_potential": {"r²SCAN+rVV10": 0.9, "RPBE": 0.88, "rev-vdW-DF2": 0.84, "HSE06": 0.92}}, "other_structures": {"others_that_r²SCAN+rVV10_relaxed_to_within_0.01_to_0.2_eV_a_cell": 5, "some_with_other_sites_or_bonds (which needn't be the next lowest)": [{"r²SCAN+rVV10_energy_above_this_one_eV_a_cell": 0.04, "added_atoms": "2 Br bonded to 2 Al. Broken bonds of the surface's own: 1."}]}, "structure": {"about": "Relaxed in r²SCAN+rVV10, in Cartesian Å, and without its 80 deepest atoms.", "cell": [[10.798, 0.0, 0.0], [0.674, 11.272, 0.0], [0.0, 0.0, 28.0]], "added": ["Br 4.08 0.94 13.13", "Br 8.32 2.11 12.23"], "others": ["Al 3.09 1.00 11.02", "O 2.34 11.13 11.01", "O 4.62 6.98 11.00", "O 11.20 9.25 10.98", "O 6.59 8.82 10.98", "O 10.77 6.61 10.98", "O 4.15 4.32 10.98", "O 2.13 2.51 10.98", "O 8.84 4.74 10.97", "O 6.36 0.20 10.94", "Al 6.39 1.97 10.65", "Al 4.85 8.76 10.62", "Al 11.44 11.01 10.61", "Al 5.49 5.49 10.61", "Al 1.33 7.78 10.59", "Al 9.84 3.34 10.58", "Al 2.42 4.26 10.58", "Al 9.05 6.52 10.57", "Al 7.91 10.00 10.57", "O 6.39 3.77 10.12", "O 10.47 1.58 10.11", "O 4.60 10.53 10.10", "O 2.94 8.57 10.09", "O 7.14 6.28 10.08", "O 9.54 10.85 10.07", "O 2.20 6.07 10.06", "O 8.81 8.32 10.05", "O 4.67 1.79 10.03", "O 0.56 4.10 10.03", "Al 2.85 10.34 9.35", "Al 7.86 4.63 9.33", "Al 5.35 0.08 9.33", "Al 3.69 6.90 9.31", "Al 7.00 7.99 9.31", "Al 1.33 2.32 9.31", "Al 10.30 9.15 9.29", "Al 4.56 3.49 9.29", "Al 0.43 5.79 9.29", "Al 8.80 1.18 9.17", "O 8.95 3.13 8.96", "O 7.01 1.43 8.93", "O 1.00 10.41 8.87", "O 5.20 8.13 8.86", "O 4.80 5.44 8.86", "O 2.35 0.91 8.85", "O 9.40 5.88 8.85", "O 0.62 7.71 8.85", "O 7.20 9.96 8.85", "O 2.78 3.63 8.84", "O 0.65 2.79 7.60", "O 7.28 5.04 7.60", "O 4.86 0.55 7.59", "O 5.28 3.22 7.59", "O 3.51 9.99 7.58", "O 7.69 7.73 7.58", "O 9.70 9.57 7.58", "O 3.09 7.31 7.58", "O 1.09 5.49 7.57", "O 9.48 0.96 7.53", "Al 6.36 1.77 7.23", "Al 3.03 0.64 7.21", "Al 4.59 8.54 7.20", "Al 5.47 5.15 7.20", "Al 9.66 2.91 7.19", "Al 8.77 6.28 7.19", "Al 7.89 9.66 7.19", "Al 2.16 4.02 7.19", "Al 1.29 7.41 7.18", "Al 11.23 10.77 7.17"]}, "run_times": ["r²SCAN+rVV10 relaxation of the starting surface in our DFT code, with other functionals' single points (150 atoms): 1,498 s on 16 vCPUs (Intel Xeon).", "r²SCAN+rVV10 relaxations of a gas in our DFT code, with other functionals' single points, 4 runs (2 to 3 atoms): 143 to 800 s each on 8 vCPUs (AMD EPYC).", "relaxations with the treatment undone, on the learned potential PET-MAD-S (1.6): 144 s on 16 vCPUs (Intel Xeon 6975P-C).", "HSE06 single points in our DFT code, from r²SCAN+rVV10's states (150 atoms): 586 s on 32 vCPUs (Intel Xeon).", "basin hopping on the learned potentials PET-MAD-XS and PET-MAD-S (1.6), 2 runs (151 atoms): 3,015 to 3,504 s each on 16 vCPUs (AMD EPYC, Intel Xeon).", "r²SCAN+rVV10 relaxations of a coverage's candidates in our DFT code, with other functionals' single points (151 atoms): 1,604 s on 16 vCPUs (AMD EPYC).", "relaxations with a learned potential, and not DFT (151 atoms): 1 s on one shared H100.", "a look for atoms to remove, on the learned potential PET-MAD-S (1.6): 2 s on 16 vCPUs (Intel Xeon).", "HSE06 single points in our DFT code, from r²SCAN+rVV10's states (151 atoms): 36 s on one H100."]}